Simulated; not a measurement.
{"formula": "Pd", "space_group": "Fm-3m", "property": "magnetic ground state among collinear orders", "method": {"name": "r²SCAN", "program": "dft", "known_error": "On metals with no moment on V to Ni or in an f shell in our tests, it told rightly whether a magnet has a net moment or is an antiferromagnet in 4 of 7, gave moments to 7 of 18 that have no magnetic order, and made weak magnets' moments several times too large. Its competing phases and elements may have used any of our builds. Put on one zero, their energies agreed within 0.13 meV per atom in nine of ten, but about one magnetic run in fifty ended in another state."}, "notes": ["The moments are spins alone, and a site's is that within a sphere whose radius is about 0.4 of its atom's shortest bond."], "caution": "Some of these results are doubtful; see the notes after them.", "values": {"magnetic_order": "ferromagnetic", "kind_of_order_is_decided_in_this_method": true, "net_moment_μB_per_formula_unit": 0.42, "magnetisation_T": 0.32, "site_moments_μB": {"Pd": 0.44}, "spin_polarisation_at_fermi_level_percent": -79, "list_of_orders": [{"order": "parallel spins", "energy_meV_per_magnetic_atom": 0}, {"order": "no moments", "energy_meV_per_magnetic_atom": 11.4}]}, "structure": {"cell": {"a": 3.912}, "sites": [["Pd", "4a", 0, 0, 0]], "relaxed_in": "r²SCAN", "starting_structure": "a calculated one from the Open Quantum Materials Database"}, "measured": ["Measurements find no magnetic order (quoted by Finazzi et al., Scientific Reports, 2018)."], "ground_state": {"method": "r²SCAN", "program": "dft", "energy_above_hull_meV_per_atom": 0}, "notes_on_the_results": {"notes": ["By their coarse meshes of k-points, the list's energies can be several meV off.", "The polarisation is averaged over about 0.1 eV, and is negative since it favours the minority spin.", "The crystal's relaxation began in space group R-3m with 1 atom in the primitive cell, and ended within 0.03 Å of the higher symmetry of space group Fm-3m.", "Learned potentials relaxed some other structures of this formula and put them higher, and DFT didn't calculate them, so one may still be lower.", "DFT often gives a metal weak moments that the real one lacks, so this one's may not be real.", "This is the lowest state found from seven collinear starts. The list's distances and energies, per Pd, are from rougher runs with fewer k-points, on the structure relaxed from parallel spins. With the two compared states relaxed and with the full k-points, the best other state lies 11.7 meV per Pd higher."]}}